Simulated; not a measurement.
{"formula": "BaRuF6", "space_group": "P-1", "property": "Mössbauer parameters", "of": {"nucleus": "99Ru"}, "method": {"name": "r²SCAN", "program": "dft", "known_error": "In our tests its isomer shifts missed 11 measured ones by 0.06 mm/s on average, of a range of 1.9."}, "notes": ["The parameters are for atoms at rest. Velocities are for the γ ray of 89.4 keV. The coupling is eQVzz, for the excited level's tabulated quadrupole moment Q of +231 mb (Stone, IAEA, INDC(NDS)-0833, 2021).", "The hyperfine field rests on the calculated magnetic order, leaves out its orbital and dipolar parts, which can be as large, and isn't given as a value. In our tests on two oxides, with parallel spins, it was 0.9 and 2.9 times the measured one.", "The isomer shift is against Ru metal, from the density at the nucleus by a straight line that is fitted to the measured shifts of 11 sites. Four of those are complex ions, which we calculated in salts of our own choice. We haven't compared this nucleus's calculated couplings with measured ones.", "The gradients are those of the magnetic state, whose order, uneven filling of the orbitals or slight distortion can give a site a gradient or an asymmetry that the structure's symmetry forbids.", "The gradient at Ru depends on how its open d shell is filled, which spin–orbit coupling, left out here, can change. In our tests on four salts of Fe with nearly degenerate d orbitals, the splittings were mostly 1.6 to 3 times too large.", "The remaining notes are on the crystal's structure and ground state.", "r²SCAN can choose the wrong magnetic order, or give one to a crystal that really has none."], "caution": "The crystal's structure or ground state is in some doubt; see the notes after the results.", "values": {"sites": {"Ru": {"isomer_shift_mm_per_s": -0.32, "quadrupole_coupling_mm_per_s": 1.8, "Vzz_1e21_V_per_m2": 23.3, "asymmetry": 0.26, "Vzz_axis": "at 21° to its shortest bond (to F)", "contact_hyperfine_field_T": null}}}, "structure": {"cell": {"a": 4.824, "b": 4.858, "c": 5.02, "alpha": 97.83, "beta": 98.12, "gamma": 98.01}, "sites": [["Ba", "1a", 0, 0, 0], ["Ru", "1h", 0.5, 0.5, 0.5], ["F", "2i", 0.1774, 0.272, 0.5731], ["F", "2i", 0.2637, 0.5683, 0.1764], ["F", "2i", 0.429, 0.8266, 0.7348]], "relaxed_in": "r²SCAN", "starting_structure": "a calculated one from the Alexandria database"}, "ground_state": {"method": "r²SCAN", "program": "dft", "energy_above_hull_meV_per_atom": 0, "magnetic_order": "ferromagnetic", "kind_of_order_is_decided_in_this_method": false}, "notes_on_the_results": {"notes": ["At Ru the calculation gives a contact hyperfine field of −41.9 T, counted as positive along the crystal's net spin moment.", "By Löwdin's projections, Ru's d orbitals hold 5.87 electrons, and dxy + dx²−y² − (dxz + dyz)/2 − dz² is +0.69, with z along the axis of Vzz. These counts move charge from anions to cations, so they compare only between sites with like neighbours, and to about 0.03 electron. A positive imbalance makes Vzz more positive, but uneven p orbitals, which aren't counted, often outweigh it.", "The remaining notes are on the crystal's structure and ground state.", "The crystal's relaxation began in space group R-3 with 8 atoms in the primitive cell, and didn't keep that symmetry.", "The magnetic order is undecided, since the lowest states are too close to rank with confidence.", "Without a U, the gap in r²SCAN of a compound with moments on an open d shell can be several times too narrow.", "The ground state leaves out spin–orbit coupling, which is strong on Ru, and can change or remove the moments, and with them the order and any gap."]}, "run_times": {"this_property": ["r²SCAN single point with electric field gradients (8 atoms, 360 k-points, spin-polarised): 25 s on 16 vCPUs (AMD EPYC).", "r²SCAN single point (8 atoms, 360 k-points, spin-polarised): 36 s on 16 vCPUs (AMD EPYC).", "Together these used 16 vCPU-minutes."]}}